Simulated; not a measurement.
{"formula": "SrCaCu2As2", "space_group": "P-3m1", "property": "surface energy and band edges", "of": {"face": "(1 0 -1 1)", "terminations": ["Ca, with Cu at 0.33 Å beneath it as cut", "Cu, with As at 1.09 Å beneath it as cut"]}, "method": {"name": "r²SCAN on a slab", "program": "dft"}, "notes": ["The cut breaks 7.9 Ca–As (3.12 Å), 5.3 Cu–As (2.43 Å) and 5.3 Sr–As (3.24 Å) bonds per nm², besides 7.9 Ca–Cu (3.10 Å) contacts, for the two new faces together.", "The slab's two sides differ, so its energy and stress are their means, and any pair of numbers is in the order of the terminations.", "The slab is bare and stoichiometric. A learned potential (PET-OMat) chose its cut."], "caution": "Some of these results are doubtful; see the notes after them.", "values": {"mean_surface_energy_J_per_m2": null, "ionisation_energy_eV": null, "electron_affinity_eV": null}, "structure": {"cell": {"a": 4.203, "c": 8.244}, "sites": [["Sr", "1a", 0, 0, 0], ["Ca", "1b", 0, 0, 0.5], ["Cu", "2d", "1/3", "2/3", 0.2657], ["As", "2d", "1/3", "2/3", 0.7387]], "relaxed_in": "r²SCAN", "starting_structure": "a calculated one from the Open Quantum Materials Database", "slab": {"atoms": 42, "thickness_A": 23.3, "surface_cell": {"a": 4.2, "b": 9.25, "gamma": 76.9}}}, "ground_state": {"method": "r²SCAN", "program": "dft", "energy_above_hull_meV_per_atom": 0, "magnetic_order": "none"}, "notes_on_the_results": {"notes": ["Those differ slightly, which adds to the error of any difference between the runs, and can by itself fail a check.", "As cut, the slab seems to have an electric field inside, from a polar cut or from charge that passes between its sides, and it wasn't relaxed. Another termination of this face needn't have one. Such a field tilts a slab's levels, and makes its energy depend on its thickness. So its figures are unreliable, and none is given as a value.", "The remaining notes are on the crystal's structure and ground state.", "In r²SCAN, a gap as narrow as this crystal's is often half the real one, or less."], "on_the_method": {"known_error": "None applies, since it gives no value."}}, "run_times": {"this_property": ["The learned potential PET-OMat, first guess at the structure, which DFT may not use (6 atoms): 11 s on 4 vCPUs (AMD EPYC).", "The learned potential PET-OMat, screening and relaxations of candidate slabs, 3 runs (at most 128 atoms): from 26 s (1 face) to 2.9 min (13 faces) on 16 vCPUs (AMD EPYC), summing to 4.1 min.", "r²SCAN relaxation in a fixed cell, 10 runs (cell with vacuum): from 20 s (24 atoms, 45 k-points, 5 steps) to 3.0 min (84 atoms, 9 k-points, 4 steps) on 16 vCPUs, summing to 12 min.", "r²SCAN single point, 8 runs: from 24 s (42 atoms, 21 k-points, cell with vacuum) to 4.0 min (42 atoms, 78 k-points, cell with vacuum) on 16 vCPUs, summing to 12 min.", "r²SCAN single point, 5 runs: from 20 s (6 atoms, 308 k-points) to 99 s (6 atoms, 1,560 k-points) on 4 vCPUs (Intel Xeon), summing to 4.3 min.", "r²SCAN single point with band energies, 2 runs (cell with vacuum): 91 s (42 atoms, 21 k-points, bands at 21 k-points) and 6.8 min (84 atoms, 16 k-points, bands at 17 k-points) on 16 vCPUs (Intel Xeon).", "r²SCAN single point with band energies (6 atoms, 196 k-points, bands at 1 k-point): 7 s on 4 vCPUs (Intel Xeon).", "HSE06 single point with band energies (6 atoms, 196 k-points, bands at 1 k-point): 31 s on 16 vCPUs (Intel Xeon).", "HSE06 single point, 2 runs (cell with vacuum): 3.3 min (30 atoms, 8 k-points) and 4.2 min (60 atoms, 4 k-points) on 16 vCPUs (Intel Xeon).", "r²SCAN single point, 4 runs (104 k-points, cell with vacuum): from 2.0 min (24 atoms) to 4.2 min (36 atoms) on 16 vCPUs (Intel Xeon), summing to 12 min.", "r²SCAN single point, 2 runs (24 atoms, 15 k-points, cell with vacuum): 57 s each on 4 vCPUs (Intel Xeon).", "HSE06 single point, 2 runs (24 atoms, 15 k-points, cell with vacuum): 9.1 to 13 min each on 16 vCPUs (Intel Xeon).", "Together these used 21 vCPU-hours.", "These runs were for 5 cuts of its faces together."]}}